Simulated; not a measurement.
{"formula": "Ag2PbTiF8", "space_group": "P2/m", "property": "relaxed structure and formation energy", "method": {"name": "r²SCAN", "program": "dft", "known_error": "On oxides and halides in our tests, it missed measured formation enthalpies by 0.07 eV per atom and volumes by 1% on average. Its competing phases and elements may have used any of our builds. Put on one zero, their energies agreed within 0.13 meV per atom in nine of ten, but about one magnetic run in fifty ended in another state."}, "notes": ["The values with spin–orbit coupling rest on a further run, with no atom moved. All the others leave it out. In our tests on four compounds of Pb, formation energies lay 0.12 eV per atom below measured enthalpies on average without the coupling, and 0.03 below with it.", "The hull is built from a list of measured and predicted phases of these elements, in the same method. Most of those were relaxed by a learned potential and then loosely by DFT, which in a few left the potential's cell as it was.", "In our tests the cohesive energies of 22 transition metals missed by 0.4 eV per atom on average, and a compound carries its elements' errors in proportion.", "Without spin–orbit coupling, which lowers free atoms of Tl, Pb, Bi and Po, the cohesive energy is too high.", "A label such as F1 counts that element's sites, in the structure's order.", "The formation energy is relative to fcc Ag, fcc Pb, ω-Ti (lower in r²SCAN than its usual form) and F₂ molecules.", "Our list of phases has no other structure of this formula, so none was compared.", "r²SCAN puts Cu's and Ag's filled d levels too high, so such a compound's gap is typically 1 to 2 eV too narrow, and can close."], "structure": {"cell": {"a": 4.399, "b": 7.411, "c": 5.56, "beta": 96.06}, "sites": [["Ag", "2i", 0, 0.254, 0], ["Pb", "1g", 0.5, 0, 0.5], ["Ti", "1h", 0.5, 0.5, 0.5], ["F", "2m", 0.0014, 0, 0.2576], ["F", "2n", 0.1403, 0.5, 0.292], ["F", "4o", 0.376, 0.3108, 0.6964]], "relaxed_in": "r²SCAN", "before_relaxation": {"source": "a calculated one from the Alexandria database", "space_group": "P2/m", "cell": {"a": 4.65, "b": 7.401, "c": 5.731, "beta": 93.84}, "sites": [["Ag", "2i", 0, 0.2552, 0], ["Pb", "1g", 0.5, 0, 0.5], ["Ti", "1h", 0.5, 0.5, 0.5], ["F", "2m", 0.0612, 0, 0.2543], ["F", "2n", 0.1744, 0.5, 0.2862], ["F", "4o", 0.3528, 0.3097, 0.6836]]}}, "values": {"formation_energy_eV_per_atom": -2.538, "energy_above_hull_meV_per_atom": 53, "cohesive_energy_eV_per_atom": 4.23, "band_gap_eV": 1.99, "gap_is_direct": false, "least_direct_gap_eV": 2.07, "density_g_per_cm3": 5.74, "volume_Å3_per_atom": 15.02, "magnetic_order": "none", "formation_energy_with_spin_orbit_eV_per_atom": -2.504, "band_gap_with_spin_orbit_eV": 1.93, "least_direct_gap_with_spin_orbit_eV": 2.0, "dimensions_of_bonding": 3, "is_polar": false, "nearest_neighbours_Å": {"Ti–F": 1.86, "Ag–F": 2.36, "Pb–F": 2.45}, "neighbours": {"Ag": "6 F (2 at 2.36, 2 at 2.48 and 2 at 2.52 Å)", "Pb": "8 F (2 at 2.45, 4 at 2.63 and 2 at 2.70 Å)", "Ti": "6 F (2 at 1.86 and 4 at 1.89 Å) [TiF₆ octahedron, angles 84 to 96°]", "F1": "2 Ag at 2.36 Å and 2 Pb at 2.45 and 2.70 Å", "F2": "1 Ti at 1.86 Å and 2 Ag at 2.48 Å", "F3": "1 Ti at 1.89 Å, 1 Ag at 2.52 Å and 1 Pb at 2.63 Å"}, "shortest_distances_of_other_pairs_Å": {"Ag–Ag": 3.65, "Pb–Ti": 3.71, "Ag–Ti": 3.82, "Ag–Pb": 3.85}, "lowest_mixture_of_other_formulas": [{"formula": "Ag2TiF6", "space_group": "P-31m", "share_of_atoms": 0.75, "formation_energy_eV_per_atom": -2.602, "structure_is_by_analogy": true}, {"formula": "PbF2", "space_group": "Fm-3m", "share_of_atoms": 0.25, "formation_energy_eV_per_atom": -2.557, "structure_is_from": "the Materials Project"}], "energy_above_that_mixture_meV_per_atom": 53}, "notes_on_the_results": {"notes": ["DFT reaches this structure both by itself and after a learned potential has taken the relaxation's first steps. No distortion of lower symmetry was looked for, except any that an order of spins or orbitals brings, so the crystal may be unstable against one.", "Through its 6 F, Ag shares edges with 2 Ag and 2 Pb, and corners with 2 Pb and 4 Ti. Through its 8 F, Pb shares edges with 4 Ag, 2 Pb and 2 Ti, and corners with 4 Ag. Through its 6 F, Ti shares edges with 2 Pb, and corners with 8 Ag.", "No moments survive from a start with parallel spins.", "The band gap is indirect, from the zone-boundary point k = (0.5, 0, 0) to the zone-boundary point k = (0.5, 0.5, −0.5). The least direct gap lies at the zone-boundary point k = (0.5, 0.5, −0.5). Here k is in the reciprocal axes of the conventional cell."]}, "run_times": {"relaxation_and_ground_state": ["The learned potential PET-MAD, first guess at the structure, which DFT may not use (12 atoms): 13 s on 4 vCPUs (Intel Xeon).", "r²SCAN single point, 3 runs (12 atoms): from 8 s (36 k-points) to 17 s (48 k-points, spin-polarised) on 4 vCPUs (Intel Xeon), summing to 42 s.", "r²SCAN relaxation, 3 runs (12 atoms): from 14 s (36 k-points, 4 steps) to 25 s (48 k-points, 8 steps) on 4 vCPUs (Intel Xeon), summing to 57 s.", "r²SCAN relaxation (12 atoms, 224 k-points, 2 steps): 10 s on 16 vCPUs (Intel Xeon).", "r²SCAN single point with band energies (12 atoms, 48 k-points, bands at 126 k-points): 9 s on 16 vCPUs (Intel Xeon).", "r²SCAN single point with band energies, 2 runs (12 atoms, 48 k-points): 11 s (bands at 11 k-points) and 17 s (bands at 29 k-points) on 4 vCPUs (Intel Xeon).", "r²SCAN+SOC single point with band energies (12 atoms, 36 k-points, bands at 13 k-points): 11 s on 16 vCPUs (Intel Xeon).", "Together these used 17 vCPU-minutes."]}}